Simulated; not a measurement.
{"material": "In(101) on TaN-ended TaN(0001) (ε-TaN structure)", "family": "metal films on conducting carbides and nitrides", "design": {"metal": "In(101)", "substrate": "epsilon-TaN(0001):TaN"}, "interface": "In(101) on TaN-ended TaN(0001) (ε-TaN structure)", "metal_structure": "body-centred tetragonal", "model": "A clean film on a clean face, at 0 K. It is strained to a common cell with at least six of its atoms to a layer, and never to a smaller one or a multiple of that, even where the two lattices match, so it usually meets the face at many different sites. The work of adhesion is the work to part them, or twice the metal's surface energy if that is less. The contact angle follows from it by the Young–Dupré equation.", "method": "r²SCAN+rVV10 with PAW at 450 eV, in the DFT code. The learned potential PET-MAD searched for the face's reconstruction and the film's placing, and DFT relaxed the lowest that it found, with the ceramic's lower half held and the film's outer layers rigid. There is no dipole correction. Each material's crystal and surface energy, and an insulator's band edges, were calculated once beforehand, and aren't among this design's timed runs.", "check_against_measurements": {"summary": "The work of adhesion was compared with published wetting, mostly read at second hand (Samsonov 1980, Xiao 1996, Nicholas 1998, Frage 2002, and others). Nearly all is of liquid drops, whose works were divided by 0.78, the median ratio of the liquids' measured tensions to the calculated surface energies. Only six pairs on these crystals were scored, too few for a verdict. Changes between Ag, Cu, Co and Ni on TiN were 0.89 J/m² off, against 1.68 for predicting none. The one change of substrate was 2.7 J/m² off, against a single doubtful angle for Co on ZrN, so the least change is supported only for a change of metal. On TiN and TiC, Ag, Cu, Co and Sn came out 0.5 to 1.2 J/m² too high. Pairs that reacted in the laboratory or were disputed were left out, though some are allowed here, such as Co on TiC. The angle was not scored, and the height is unchecked. Those six are all on the rock salt structure. Two that were found later, Cu on Mo₂C and Ag on Ti₂SnC, were missed by 0.1 and 0.2 J/m². The second was calculated to wet fully, so its value is just twice silver's surface energy. The other structures are unchecked, as are films of Sb, Bi and compounds.", "properties": {"work of adhesion": {"bar": "missed, with an error in a change of 1.30 J/m² where at most 0.45 was allowed, on 4 independent changes where 8 were needed", "least_change_taken_as_resolved": "1.5 J/m²"}}}, "known_limit": "The work to part is the strained film's, while the metal's surface energy is the unstrained one. The contact angle, the cap on the work of adhesion and any interface energy therefore mix the two, and may be biased where the strain changes the film's area by over 5%, as it does in this cell. The size of that bias wasn't calculated.", "warnings": ["This face's ending names its highest atoms, or an ionic crystal's highest cation, which needn't make up its whole outer plane."], "caution": "Some of these results are doubtful; see the notes after them.", "work_of_adhesion_J_per_m2": 1.03, "work_to_part_J_per_m2": 1.34, "work_to_part_before_sides_relax_J_per_m2": 1.87, "work_to_part_by_PET_MAD_J_per_m2": 0.9, "given_back_as_sides_relax_J_per_m2": {"film": 0.3, "ceramic": 0.23}, "contact_angle_degrees": 0, "metal_surface_energy_J_per_m2": 0.52, "ceramic_surface_energy_mean_of_both_faces_J_per_m2": 3.96, "first_layer_above_highest_ceramic_atom_angstrom": 2.27, "first_layer_to_nearest_ceramic_atom": {"In–Ta": {"least_angstrom": 2.99, "mean_angstrom": 3.14, "film_atoms": 7, "film_atoms_near_the_least": 7, "near_means_within_angstrom": 0.35}, "In–N": {"least_angstrom": 2.28, "mean_angstrom": 2.39, "film_atoms": 7, "film_atoms_near_the_least": 7, "near_means_within_angstrom": 0.35}}, "in_the_top_angstrom_of_a_cell_of_the_bare_face": "1 Ta and 3 N", "area_angstrom2": 70.0, "film_principal_strains": [0.0522, -0.0002], "angle_as_laid_between_film_shortest_in_plane_bond_and_face_shortest_repeat_degrees": 10.9, "k_mesh": [3, 3, 1], "crystals": ["TaN is indexed in P-62m, with a = 5.189 Å, c = 2.904 Å, as DFT relaxed it. It started from the Crystallography Open Database's entry 2106407, which PET-MAD relaxed first."], "structure_relaxed_by_PET_MAD": {"cell_angstrom": [[7.784, 4.494, 0.0], [-7.784, 4.494, 0.0], [0.0, 0.0, 28.826]], "elements": ["Ta", "Ta", "Ta", "N", "N", "N", "N", "N", "N", "N", "N", "N", "Ta", "Ta", "Ta", "Ta", "Ta", "Ta", "Ta", "Ta", "Ta", "N", "N", "N", "N", "N", "N", "N", "N", "N", "Ta", "Ta", "Ta", "Ta", "Ta", "Ta", "Ta", "Ta", "Ta", "N", "N", "N", "N", "N", "N", "N", "N", "N", "Ta", "Ta", "Ta", "Ta", "Ta", "Ta", "In", "In", "In", "In", "In", "In", "In", "In", "In", "In", "In", "In", "In", "In", "In", "In", "In", "In", "In", "In", "In", "In", "In", "In", "In", "In", "In", "In"], "positions_angstrom": [[-2.618, 4.484, 12.703], [0.017, -0.025, 12.713], [2.597, 4.521, 12.703], [-0.696, 4.488, 12.602], [-5.808, 4.511, 12.65], [4.537, 4.456, 12.632], [-0.944, 1.634, 12.599], [1.586, 6.198, 12.651], [-3.535, 6.192, 12.636], [-3.568, 2.77, 12.653], [-1.012, 7.317, 12.637], [1.645, 2.85, 12.606], [-2.586, 1.477, 11.34], [-0.022, 5.992, 11.341], [2.608, 1.512, 11.341], [-0.0, 2.994, 11.348], [-5.191, 2.996, 11.342], [5.186, 2.994, 11.281], [-2.598, 4.486, 9.767], [0.008, 0.0, 9.768], [2.59, 4.501, 9.766], [-0.576, 4.494, 9.817], [-5.755, 4.499, 9.826], [4.61, 4.499, 9.809], [-1.007, 1.745, 9.816], [1.578, 6.248, 9.823], [-3.604, 6.236, 9.807], [-3.607, 2.736, 9.824], [-1.006, 7.241, 9.81], [1.585, 2.747, 9.817], [-2.594, 1.498, 8.369], [-0.0, 5.992, 8.369], [2.594, 1.498, 8.369], [-0.0, 2.996, 8.369], [-5.189, 2.996, 8.369], [5.189, 2.996, 8.369], [-2.595, 4.494, 6.877], [-0.0, 0.001, 6.877], [2.594, 4.494, 6.877], [-0.566, 4.495, 6.921], [-5.755, 4.495, 6.921], [4.623, 4.495, 6.921], [-1.014, 1.757, 6.923], [1.58, 6.251, 6.923], [-3.609, 6.251, 6.923], [-3.61, 2.737, 6.92], [-1.015, 7.231, 6.92], [1.58, 2.737, 6.92], [-2.594, 1.499, 5.5], [0.0, 5.993, 5.5], [2.595, 1.499, 5.5], [-0.002, 2.997, 5.5], [2.592, 7.49, 5.5], [5.187, 2.997, 5.5], [7.052, 5.84, 15.278], [9.594, 7.667, 15.227], [6.735, 8.979, 15.226], [2.383, 9.258, 14.962], [4.23, 6.757, 14.943], [8.976, 10.911, 14.964], [12.955, 7.495, 14.444], [4.423, 5.878, 18.001], [6.655, 8.518, 18.172], [3.4, 9.125, 17.974], [-0.04, 9.679, 18.125], [8.854, 11.097, 18.076], [5.54, 11.688, 17.557], [10.122, 7.843, 18.144], [5.942, 4.641, 20.626], [8.166, 7.209, 20.626], [4.83, 7.85, 20.626], [1.494, 8.492, 20.626], [10.389, 9.776, 20.626], [7.054, 10.418, 20.626], [3.718, 11.06, 20.626], [6.168, 6.691, 23.326], [8.392, 9.259, 23.326], [5.056, 9.901, 23.326], [1.721, 10.543, 23.326], [2.832, 7.333, 23.326], [7.28, 12.469, 23.326], [11.728, 8.617, 23.326]]}, "structure_relaxed_by_DFT": {"cell_angstrom": [[7.784, 4.494, 0.0], [-7.784, 4.494, 0.0], [0.0, 0.0, 28.826]], "elements": ["Ta", "Ta", "Ta", "N", "N", "N", "N", "N", "N", "N", "N", "N", "Ta", "Ta", "Ta", "Ta", "Ta", "Ta", "Ta", "Ta", "Ta", "N", "N", "N", "N", "N", "N", "N", "N", "N", "Ta", "Ta", "Ta", "Ta", "Ta", "Ta", "Ta", "Ta", "Ta", "N", "N", "N", "N", "N", "N", "N", "N", "N", "Ta", "Ta", "Ta", "Ta", "Ta", "Ta", "In", "In", "In", "In", "In", "In", "In", "In", "In", "In", "In", "In", "In", "In", "In", "In", "In", "In", "In", "In", "In", "In", "In", "In", "In", "In", "In", "In"], "positions_angstrom": [[-2.606, 4.497, 12.541], [0.008, -0.017, 12.545], [2.613, 4.505, 12.537], [-0.654, 4.494, 12.606], [-5.799, 4.501, 12.621], [4.569, 4.47, 12.622], [-0.963, 1.673, 12.606], [1.6, 6.205, 12.619], [-3.554, 6.208, 12.624], [-3.574, 2.773, 12.621], [-1.001, 7.293, 12.622], [1.636, 2.815, 12.613], [-2.58, 1.483, 11.34], [-0.013, 5.988, 11.339], [2.605, 1.511, 11.341], [0.005, 2.994, 11.352], [-5.186, 2.995, 11.332], [5.192, 2.995, 11.286], [-2.597, 4.489, 9.755], [0.007, -0.003, 9.756], [2.595, 4.499, 9.756], [-0.566, 4.492, 9.814], [-5.745, 4.497, 9.816], [4.627, 4.495, 9.802], [-1.01, 1.755, 9.814], [1.575, 6.256, 9.815], [-3.61, 6.251, 9.802], [-3.608, 2.728, 9.816], [-1.013, 7.227, 9.803], [1.582, 2.738, 9.815], [-2.594, 1.498, 8.369], [0.0, 5.992, 8.369], [2.594, 1.498, 8.369], [0.0, 2.996, 8.369], [-5.189, 2.996, 8.369], [5.189, 2.996, 8.369], [-2.595, 4.494, 6.877], [-0.0, 0.001, 6.877], [2.594, 4.494, 6.877], [-0.566, 4.495, 6.921], [-5.755, 4.495, 6.921], [4.623, 4.495, 6.921], [-1.014, 1.757, 6.923], [1.58, 6.251, 6.923], [-3.609, 6.251, 6.923], [-3.61, 2.737, 6.92], [-1.015, 7.231, 6.92], [1.58, 2.737, 6.92], [-2.594, 1.499, 5.5], [0.0, 5.993, 5.5], [2.595, 1.499, 5.5], [-0.002, 2.997, 5.5], [2.592, 7.49, 5.5], [5.187, 2.997, 5.5], [7.03, 5.865, 15.115], [9.553, 7.607, 15.057], [6.778, 8.954, 15.067], [2.303, 9.21, 14.881], [4.269, 6.841, 14.857], [9.055, 10.816, 14.869], [12.992, 7.467, 14.41], [4.309, 5.978, 17.877], [6.585, 8.529, 18.028], [3.313, 9.198, 17.862], [-0.069, 9.738, 17.988], [8.736, 11.143, 17.918], [5.423, 11.801, 17.573], [9.979, 7.952, 17.998], [5.892, 4.666, 20.484], [8.116, 7.233, 20.484], [4.78, 7.875, 20.484], [1.445, 8.517, 20.484], [10.34, 9.801, 20.484], [7.004, 10.443, 20.484], [3.668, 11.085, 20.484], [6.119, 6.716, 23.183], [8.343, 9.284, 23.183], [5.007, 9.926, 23.183], [1.671, 10.568, 23.183], [2.783, 7.358, 23.183], [7.231, 12.494, 23.183], [11.679, 8.642, 23.183]]}, "work_of_adhesion_is_capped": "The calculated work to part is larger than the metal's own work of cohesion, so the work of adhesion is the latter. The work to part is the interface's, and a margin of under about 0.1 J/m² doesn't settle which would break first.", "notes_on_the_results": {"warnings": ["The first layer's atoms have moved sideways against one another by 0.6 Å in rms, so that layer has turned or rearranged under the rest of the film, and the results are for that structure. In PET-MAD this placing takes 0.90 J/m² to part, against a median of 0.88 for all 16."]}, "run_times": ["search of a film's placings with PET-MAD (82 atoms): 88 s on 16 vCPUs (AMD EPYC).", "r²SCAN+rVV10 relaxation of a slab, 6 runs (28 to 82 atoms): 33 to 612 s each on 16 vCPUs (AMD EPYC, Intel Xeon)."]}